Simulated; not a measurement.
{"formula": "WPd4Cu", "space_group": "Pmmm", "property": "Bader charges", "method": {"name": "r²SCAN, with Bader's analysis of the density", "program": "our DFT code", "known_error": "In our tests on over 100 crystals, our DFT code's and VASP's mean charges of an element differed by 0.01 e in the median, and by about 0.3 e at most, in perchlorates, where our DFT code's match a calculation with all the electrons."}, "notes": ["Sites are numbered by element in the order of the structure's list, and are given only where an element's atoms differ by 0.05 e or more.", "A Bader charge is not an oxidation state: in a salt it's usually smaller, and in an alloy it also counts how the atoms share the space.", "Our own script averages the atoms' charges, and gives any maximum of the density on a bond between two like atoms of a non-metal or metalloid to those atoms.", "Electrons between the atoms, as in an electride, count as an atom's unless the density has a maximum there.", "The values leave out spin–orbit coupling."], "values": {"mean_charges_e": {"W": 0.97, "Pd": -0.3, "Cu": 0.24}, "charges_of_unlike_sites_e": {"Pd1": -0.25, "Pd2": -0.35}, "mean_basin_volumes_Å3": {"W": 13.9, "Pd": 15.2, "Cu": 11.8}}, "structure": {"cell": {"a": 2.746, "b": 3.921, "c": 8.044}, "sites": [["W", "1a", 0, 0, 0], ["Pd", "2q", 0, 0, 0.3338], ["Pd", "2t", 0.5, 0.5, 0.1667], ["Cu", "1h", 0.5, 0.5, 0.5]], "relaxed_in": "r²SCAN", "starting_structure": "a calculated one from the Alexandria database"}, "ground_state": {"method": "r²SCAN", "program": "our DFT code", "energy_above_hull_meV_per_atom": 43, "magnetic_order": "none"}, "run_times": {"this_property": ["Our DFT code, r²SCAN single point with Bader charges (6 atoms, 1,050 k-points): 35 s on 4 vCPUs (AMD EPYC)."]}}